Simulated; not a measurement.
{"formula": "Tb6FeSb2", "space_group": "P-62m", "property": "a calculation that gave no result", "of": {"calculation": "harmonic phonons", "settings": {"functional": "r2SCAN", "listed": true, "wide": true}}, "method": {"name": "harmonic phonons, for the crystal as relaxed in r²SCAN+rVV10", "program": "our DFT code"}, "notes": ["The remaining notes are on the crystal's structure and ground state.", "Tb is calculated as trivalent, with its 4f electrons held in the core, so their moment and levels are left out. Its PAW file is pslibrary's, regenerated with an added f projector that was set by agreement with VASP.", "r²SCAN puts the magnetic metals Cr, Fe and Co too low in energy beside many of their compounds, so one that has been made can seem unstable, most of all where that element is among its competing phases.", "The ground state's values with spin–orbit coupling are our DFT code's without it, plus the changes that VASP finds in r²SCAN, since our DFT code can't add it with our PAW files that hold 4f electrons in the core.", "r²SCAN+rVV10 can give a metal moments that are too large, or that the real one lacks, and can choose the wrong order."], "caution": "Some of these results are doubtful; see the notes after them.", "structure": {"cell": {"a": 8.222, "c": 4.146}, "sites": [["Tb", "3f", 0.405, 0, 0], ["Tb", "3g", 0.7622, 0, 0.5], ["Fe", "1a", 0, 0, 0], ["Sb", "2d", "1/3", "2/3", 0.5]], "relaxed_in": "r²SCAN+rVV10", "starting_structure": "a calculated one from the Materials Project"}, "ground_state": {"method": "r²SCAN+rVV10", "program": "our DFT code", "energy_above_hull_meV_per_atom": 28, "magnetic_order_without_4f_moments": "ferrimagnetic", "kind_of_order_is_decided_in_this_method": false}, "notes_on_the_results": {"notes": ["Those differ slightly, which adds to the error of any difference between the runs, and can by itself fail a check.", "It was stopped before it finished.", "The remaining notes are on the crystal's structure and ground state.", "The magnetic order is undecided, since the lowest states are too close to rank with confidence.", "Its lanthanide's own metal may have a lower magnetic order or stacking than we have counted, which could raise the energy above the hull slightly."]}, "run_times": {"this_calculation": ["Our DFT code, r²SCAN+rVV10 single point, 46 runs (spin-polarised): from 62 s (9 atoms, 432 k-points) to 89 min (36 atoms, 108 k-points) on 16 vCPUs, summing to 20 h.", "Our DFT code, r²SCAN+rVV10 single point, unfinished, 3 runs (36 atoms, 108 k-points, spin-polarised): 5.0 h each on 16 vCPUs (Intel Xeon), summing to 15 h.", "Our DFT code, r²SCAN+rVV10 single point, with its SCF unconverged, 20 runs (spin-polarised): from 17 min (18 atoms, 216 k-points) to 2.9 h (36 atoms, 108 k-points) on 16 vCPUs, summing to 31 h.", "Our DFT code, r²SCAN+rVV10 single point, 7 runs (spin-polarised): from 35 min (18 atoms, 216 k-points) to 3.5 h (36 atoms, 108 k-points) on 32 vCPUs, summing to 12 h.", "Our DFT code, r²SCAN+rVV10 single point (18 atoms, 216 k-points, spin-polarised): 48 min on 16 vCPUs (Intel Xeon).", "Together these used 1440 vCPU-hours."]}}